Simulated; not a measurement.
{"fragment": "Ti(N(CH3)2)Cp", "formula": "TiC7H11N", "abbreviations": {"Cp": "cyclopentadienyl, C5H5"}, "face": "TiN(100)", "about": "Part of a network of reactions for the thermal atomic layer deposition of TiN on itself. The slab was cut from the crystal at rev-vdW-DF2's lattice (a = 4.230 Å), and is 6.4 Å thick, with its lowest 50% of atoms held and N and Ti outermost. In rev-vdW-DF2 it had the lowest surface energy of 6 endings with the film's own formula, of 6 low-index faces that aren't polar, each in its smallest cell. In rev-vdW-DF2's tests of this slab with Cl, CO and an adatom, a finer k-mesh than the energies' moved an energy of adsorption by up to 0.03 eV (1.4%), a wider cell (where the site was the same) by 0.010 eV (0.5%), and more held layers by 0.12 eV (6.2%), where the percentages are of those energies' mean size. Its low work function can bring the program's warning of density in the vacuum, but 7.5 Å more vacuum moved the energies of NH₃, NH₂ and Br by under 0.001 eV (0.1% of their binding). Vibrations are taken on a rigid slab, so by the reduced mass the stretch of a bond to one of its N, other than H's, can be a quarter or more too low.", "method": "Plane-wave PAW DFT. rev-vdW-DF2 made the structures and vibrations, from starts that learned potentials proposed, and r²SCAN+rVV10, optB88-vdW and RPBE are single points on those structures. optB88-vdW is close kin to rev-vdW-DF2, so their agreement shows little, and RPBE has no dispersion, so it binds large fragments too weakly. A star marks what is adsorbed. Each fragment is alone in its cell on a clean face, where a film that grows is crowded and rough. Energies are electronic, with no zero-point energy unless they say so. The slab is Ti48N48, with its lowest 48 atoms held, in a cell of 1.07 nm² by 25 Å, with a dipole correction. Its k-mesh is 2×2 shifted for structures and 3×3 for energies, which are extrapolated from a Gaussian smearing of 0.2 eV. Each energy had a search for lower electronic states. rev-vdW-DF2's also tested for a magnet, and the other methods have spin only where it found one. Free molecules and solids were relaxed in rev-vdW-DF2 too, in cells and meshes of their own, and each method has one cutoff for them and the slab. Atoms count as bonded within 1.22 times the sum of their covalent radii plus 0.1 Å, and hollows of different stacking aren't told apart. Wavenumbers are with the slab held still, so by the reduced mass the stretch of a bond to one of its atoms is too low, by up to about half where that atom is much the lighter.", "search": "The learned potential PET-MAD relaxed 112 starts, which were made by docking it at random sites. It then tried 96 changes to the lowest. Another learned potential relaxed 144 more starts. DFT relaxed 2 of the proposed structures.", "known_errors": ["Against 9 binding energies of H, O and small molecules on Ru, Rh and Ir, derived from measurements, the mean absolute error was 0.33 eV (29% of the mean size) in rev-vdW-DF2, 0.49 (43%) in r²SCAN+rVV10, 0.33 (29%) in optB88-vdW and 0.29 (25%) in RPBE. In rev-vdW-DF2, all of them were too strong. RPBE's error is mostly that of NH₃ and two alkanes, which it binds too weakly or not at all. In rev-vdW-DF2, 7 differences between them of over 0.2 eV (0.61 on average) were 25% off, and 100% had the right sign. So rev-vdW-DF2 missed our pass mark (0.2 eV and 25%, with differences under 50% off and 85% right in sign). Trends between faces are barely tested. No measured case had a halogen, a precursor or a large ligand, or was on Mo or a compound.", "In all 26 whole reactions that were checked against tabulated enthalpies (of metal halides, carbonyls and RuO₄), all four methods put the way from the gaseous precursor to the film too far uphill, by a mean 1.6 to 1.9 eV a molecule (47% to 57% of the mean size). Their spread doesn't show this error, and how it's shared among the steps is unknown.", "A random 75 early fragments were searched again, about three times as hard and from another seed. In rev-vdW-DF2 that found a state over 0.1 eV lower (3% of a mean formation energy) in 6 of them, by at most 0.8 eV. The larger ones among them had had about 50 to 65 starts on PET-MAD, where later ones have 112."], "formation_energy_eV": {"reaction": "Ti(solid) + 7 CH4(g) + NH3(g) → Ti(N(CH3)2)(Cp)* + 10 H2(g)", "rev-vdW-DF2": 4.9, "r²SCAN+rVV10": 5.5, "optB88-vdW": 4.61, "RPBE": 7.71, "range": "3.10 eV, 55% of their mean size (0.89 eV without RPBE)", "signs": "agree"}, "in_rev-vdW-DF2": {"bonded": "Ti to 1 N and 4 Ti; N to 1 Ti", "bonds_to_the_slab_Å": {"Ti1–N(s)": [1.94], "Ti1–Ti(s)": [2.87, 3.0, 3.0, 3.06], "N6–Ti(s)": [2.25]}, "own_bonds_Å": {"Ti1–N6": 2.07, "C2–N6": 1.47, "N6–C7": 1.47, "Ti1–C11": 2.41, "Ti1–C13": 2.35, "C11–C13": 1.42, "Ti1–C15": 2.32, "C13–C15": 1.43, "Ti1–C17": 2.35, "C15–C17": 1.43, "Ti1–C19": 2.41, "C11–C19": 1.42, "C17–C19": 1.42}, "bader_charge_e": 0.04, "bader_charges_e": {"Ti1": 1.32, "C2": 0.31, "N6": -1.16, "C7": 0.31, "C11": -0.13, "C13": -0.16, "C15": -0.26, "C17": -0.16, "C19": -0.13}, "work_function_eV": {"clean": 3.17, "with_it": 3.15}, "d_band_centre_of_the_bonded_atoms_when_clean_eV": 0.79, "largest_move_of_a_slab_atom_Å": 0.14, "wavenumbers_cm-1": "51 81 82 91 118 120 123 177 200 237 262 276 284 320 326 385 424 504 590 595 748 756 787 813 824 871 875 908 984 986 1024 1035 1049 1057 1103 1103 1108 1202 1232 1331 1352 1365 1389 1406 1412 1415 1426 1435 1449 2802 2806 2889 2891 3007 3011 3018 3117 3130 3146 3150", "structure_Å": "Ti1 0.00 0.00 1.95; C2 2.37 1.69 2.84; H3 3.43 1.96 2.60; H4 1.71 2.49 2.48; H5 2.30 1.63 3.94; N6 2.01 0.41 2.22; C7 2.83 -0.64 2.84; H8 2.74 -0.62 3.94; H9 2.52 -1.64 2.49; H10 3.91 -0.50 2.60; C11 -0.74 0.59 4.16; H12 -0.21 1.34 4.74; C13 -1.78 0.84 3.23; H14 -2.24 1.80 3.02; C15 -2.16 -0.42 2.67; H16 -3.07 -0.60 2.08; C17 -1.33 -1.44 3.24; H18 -1.40 -2.50 3.05; C19 -0.47 -0.80 4.17; H20 0.31 -1.30 4.75; Ti(s) -0.54 2.14 -0.09; Ti(s) 2.04 0.41 -0.03; Ti(s) -2.23 -0.45 -0.09; Ti(s) 0.32 -2.18 -0.09; N(s) -0.09 -0.02 0.01"}, "run_times": ["a search for a fragment's poses with the learned potential PET-MAD (116 atoms): 747 s on 16 vCPUs (Intel Xeon).", "relaxations with a learned potential, and not DFT (116 atoms): 24 s on one shared H100.", "rev-vdW-DF2 relaxation of a slab, 3 runs (96 to 116 atoms): 72 to 708 s each on 16 vCPUs (AMD EPYC, Intel Xeon).", "rev-vdW-DF2 single point on a slab, with a search for lower electronic states, 3 runs (96 to 116 atoms): 53 to 792 s each on 16 vCPUs (AMD EPYC, Intel Xeon).", "r²SCAN+rVV10 single point on a slab, with a search for lower electronic states, 2 runs (96 to 116 atoms): 141 to 199 s each on 16 vCPUs (AMD EPYC).", "optB88-vdW single point on a slab, with a search for lower electronic states, 2 runs (96 to 116 atoms): 53 to 55 s each on 16 vCPUs (AMD EPYC, Intel Xeon).", "RPBE single point on a slab, with a search for lower electronic states, 2 runs (96 to 116 atoms): 125 to 196 s each on 16 vCPUs (Intel Xeon).", "rev-vdW-DF2 force constants of an adsorbate by finite differences in the DFT code, 4 runs (116 atoms): 421 to 1,043 s each on 16 vCPUs (AMD EPYC, Intel Xeon)."]}